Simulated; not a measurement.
{"formula": "Fr2CoCrS4", "space_group": "Fddd", "property": "electric field gradients and quadrupole couplings", "method": {"name": "r²SCAN+rVV10", "program": "dft", "known_error": "In our tests on 74 crystals, none a known magnet or with a U, 83 quadrupole couplings lay typically 10% from the measured ones, but small ones can be far off, and in four salts with nearly degenerate d orbitals Fe's Mössbauer splittings were mostly 1.6 to 3 times too large."}, "notes": ["The gradients are for atoms at rest. Vzz is the tensor's principal value of largest size. A coupling is the size of eQVzz/h, for the isotope's tabulated quadrupole moment Q (Stone, IAEA, INDC(NDS)-0833, 2021).", "We haven't compared a gradient at Fr with measurement, so the known error doesn't cover it.", "The gradients are those of the magnetic state, whose order, uneven filling of the orbitals or slight distortion can give a site a gradient or an asymmetry that the structure's symmetry forbids. Where it makes a site's atoms differ, the largest is given. An NQR line leaves out the hyperfine field of that order, which would split it.", "The values leave out spin–orbit coupling.", "The remaining notes are on the crystal's structure and ground state.", "Nearly all the compounds of Fr from which the hull is built are copies of like elements' compounds, so a missing competing phase is likelier than usual.", "r²SCAN's large moments can open a gap in a chalcogenide or pnictide of Fe, Co or Ni that is really a metal, as FeSe is, though a real gap may also be over twice as wide.", "r²SCAN+rVV10 can choose the wrong magnetic order, or give one to a crystal that really has none."], "caution": "The crystal's structure or ground state is in some doubt; see the notes after the results.", "structure": {"origin_choice": 2, "cell": {"a": 5.412, "b": 14.057, "c": 24.832}, "sites": [["Fr", "16g", 0.125, 0.125, 0.4483], ["Co", "8a", 0.125, 0.125, 0.125], ["Cr", "8b", 0.125, 0.125, 0.625], ["S", "32h", 0.1173, 0.289, 0.9253]], "relaxed_in": "r²SCAN+rVV10", "starting_structure": "a guess, made by putting other elements into another crystal's structure, with its cell estimated from like compounds, by learned potentials and a fit to DFT's volumes"}, "values": {"sites": {"Fr": {"Vzz_1e21_V_per_m2": -5.22, "asymmetry": 0.53}, "Co": {"Vzz_1e21_V_per_m2": 7.01, "asymmetry": 0.78, "Vzz_axis": "along c", "isotope": "59Co", "quadrupole_coupling_size_MHz": 71.2, "highest_NQR_line_MHz": 14.3}, "Cr": {"Vzz_1e21_V_per_m2": 1.94, "asymmetry": 0.78, "isotope": "53Cr", "quadrupole_coupling_size_MHz": 7.03, "highest_NQR_line_MHz": 3.86}, "S": {"Vzz_1e21_V_per_m2": -4.3, "asymmetry": 0.26, "isotope": "33S", "quadrupole_coupling_size_MHz": 7.21, "highest_NQR_line_MHz": 3.65}}}, "ground_state": {"method": "r²SCAN+rVV10", "program": "dft", "energy_above_hull_meV_per_atom": 0, "magnetic_order": "ferrimagnetic", "kind_of_order_is_decided_in_this_method": false}, "notes_on_the_results": {"notes": ["By Löwdin's projections, Co's d orbitals hold 7.56 electrons, and dxy + dx²−y² − (dxz + dyz)/2 − dz² is +0.21, with z along the axis of Vzz. These counts move charge from anions to cations, so they compare only between sites with like neighbours, and to about 0.03 electron. A positive imbalance makes Vzz more positive, but uneven p orbitals, which aren't counted, often outweigh it.", "The remaining notes are on the crystal's structure and ground state.", "The magnetic order is undecided, since the lowest states are too close to rank with confidence."]}, "run_times": {"this_property": ["r²SCAN+rVV10 single point with electric field gradients (16 atoms, 240 k-points, spin-polarised): 2.9 min on 16 vCPUs (Intel Xeon).", "r²SCAN+rVV10 single point (16 atoms, 240 k-points, spin-polarised): 1.7 min on 16 vCPUs (Intel Xeon).", "Together these used 74 vCPU-minutes."]}}